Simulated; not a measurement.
{"series": "C on Mo's site in different crystals", "what_changes": "the host, in order of its band gap", "about": "These values are gathered from the members' own records, and the series may have further members that aren't given here. A pair of members is compared in the methods that have both. The methods disagree on it if two put it in opposite orders, each by more than any stated margin, and it's otherwise too close to tell if one is within that margin. Signs are counted likewise. A percentage is null where the mean size is within the margin. Agreement between methods doesn't show that they're right.", "quantities": [{"quantity": "the acceptor level, at which it turns negative, in eV above the valence-band top", "methods_and_checks": ["Each member is one guest atom in a supercell at one k-point, corrected for the cell's size, and usually by a larger cell in r²SCAN, which in narrow gaps has four. With VASP its structures were searched for in PBEsol and relaxed in r²SCAN, with rVV10 where that is named. The hybrids HSE06 and DD-RSH-CAM, in our DFT code, start mainly from those and from each other's, and r²SCAN's levels are set against HSE06's band edges, so the three aren't independent. Spin–orbit coupling is left out. Where an element has several sites, members may be on different ones. A value that isn't settled is left out, and the members' own records have further doubts. On 104 measured levels r²SCAN was 14% of the gap off on average, which passed our mark. It missed on 3d metals on a site and in Ge. On 105 measured levels HSE06 was 13% of the gap off on average, which passed our mark. It missed on 3d metals on a site, on interstitials and in Ge. On 98 measured levels DD-RSH-CAM was 16% of the gap off on average, which passed our mark. It missed on 3d metals on a site, on interstitials, in Ge, on single acceptors, on interstitial hydrogen and on 3d metals. The tests of the method as it's run here weren't blind: the calculation, and our rules for which values count, were refined after results on those cases had been seen, though nothing was fitted to them. In earlier blind tests against measurement, all three passed our mark on hydrogen and missed it on single donors, and r²SCAN passed it on 3d metals and missed it on single acceptors. A level in the gap is never negative, so the tally of signs says nothing here."], "members": [{"member": "MoSe2 (P6_3/mmc)", "note": "It is (+1/−1) in DD-RSH-CAM.", "r²SCAN+rVV10": 0.45, "HSE06": 0.27, "DD-RSH-CAM": 0.26}, {"member": "MoS2 (P6_3/mmc)", "r²SCAN+rVV10": 0.54, "HSE06": 0.36, "DD-RSH-CAM": 0.38}, {"member": "MoS2 (R3m)", "r²SCAN+rVV10": 0.5, "HSE06": 0.32, "DD-RSH-CAM": 0.34}], "agreement": {"margin": 0.05, "all methods": {"on_each_member's_sign": {"agree": 3, "disagree": 0}, "on_each_pair's_order": {"agree": 1, "disagree": 0, "too_close_to_tell": 2}}, "HSE06 against r²SCAN+rVV10": {"on_each_member's_sign": {"agree": 3, "disagree": 0}, "on_each_pair's_order": {"agree": 1, "disagree": 0, "too_close_to_tell": 2}, "mean_difference": -0.18, "mean_absolute_difference_as_percent_of_the_mean_size": 36.2, "mean_absolute_difference_in_changes_between_members_as_percent_of_their_mean_size": 0.0}, "DD-RSH-CAM against r²SCAN+rVV10": {"on_each_member's_sign": {"agree": 3, "disagree": 0}, "on_each_pair's_order": {"agree": 1, "disagree": 0, "too_close_to_tell": 2}, "mean_difference": -0.17, "mean_absolute_difference_as_percent_of_the_mean_size": 34.2, "mean_absolute_difference_in_changes_between_members_as_percent_of_their_mean_size": 33.3}}}, {"quantity": "formation energy from the elements at 0 K, with the Fermi level in mid-gap, in eV", "methods_and_checks": ["The guest comes from its element at 0 K, and any atom that it replaces returns to its own, so no compound limits their chemical potentials. The Fermi level is in the middle of HSE06's gap, and each method has its own lowest charge there. The elements have r²SCAN's structures and magnetic orders in each method, but for weak moments and moves worth under 0.05 eV, and any change that r²SCAN found in a larger supercell is added in each. Unless it's noted otherwise, the r²SCAN and rev-vdW-DF2 values are VASP's, shifted by our DFT code's difference from it on single points in r²SCAN. The HSE06 value comes from the same code and supercells as its levels, with no dispersion forces. The rev-vdW-DF2 value comes from single points in VASP on r²SCAN's structures and spins, at each charge within 0.5 eV of the lowest in r²SCAN. HSE06's and rev-vdW-DF2's formation energies haven't been checked against measurements."], "members": [{"member": "MoSe2 (P6_3/mmc)", "note": "HSE06's value rests on elemental Mo, and a hybrid is poorly suited to a metal with partly filled d bands.", "r²SCAN+rVV10": 7.23, "HSE06": 7.24, "rev-vdW-DF2": 6.91}, {"member": "MoS2 (P6_3/mmc)", "note": "HSE06's value rests on elemental Mo, and a hybrid is poorly suited to a metal with partly filled d bands.", "r²SCAN+rVV10": 7.66, "HSE06": 7.7, "rev-vdW-DF2": 7.3}, {"member": "MoS2 (R3m)", "note": "HSE06's value rests on elemental Mo, and a hybrid is poorly suited to a metal with partly filled d bands.", "r²SCAN+rVV10": 7.61, "HSE06": 7.68, "rev-vdW-DF2": 7.25}], "agreement": {"margin": 0.1, "all methods": {"on_each_member's_sign": {"agree": 3, "disagree": 0}, "on_each_pair's_order": {"agree": 2, "disagree": 0, "too_close_to_tell": 1}}, "HSE06 against r²SCAN+rVV10": {"on_each_member's_sign": {"agree": 3, "disagree": 0}, "on_each_pair's_order": {"agree": 2, "disagree": 0, "too_close_to_tell": 1}, "mean_difference": 0.04, "mean_absolute_difference_as_percent_of_the_mean_size": 0.5, "mean_absolute_difference_in_changes_between_members_as_percent_of_their_mean_size": 14.0}, "rev-vdW-DF2 against r²SCAN+rVV10": {"on_each_member's_sign": {"agree": 3, "disagree": 0}, "on_each_pair's_order": {"agree": 2, "disagree": 0, "too_close_to_tell": 1}, "mean_difference": -0.347, "mean_absolute_difference_as_percent_of_the_mean_size": 4.6, "mean_absolute_difference_in_changes_between_members_as_percent_of_their_mean_size": 9.3}}}]}